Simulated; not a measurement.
{"molecule": "MoEtCl3", "what": "The cross section and rate for the ionisation of trichloro(ethyl)molybdenum by electrons, with its polarisability, in the gas", "formula": "C2H5Cl3Mo", "ligands": {"Et": "ethyl"}, "about": "Each species is calculated as one molecule in vacuum, in its lowest form found. Molecules are chosen to fill series, and some have never been made.", "series": ["The ions of MEtCl3, in the gas", "The ions of MoCl3X, in the gas", "The ions of MoEtClₙ, in the gas"], "method": {"structure": "The lowest form found of the neutral, a triplet, from starts that the learned potential OrbMol-v2 proposed. It was relaxed in ωB97X-D3(BJ), in PySCF.", "cross_section": "The binary-encounter-Bethe (BEB) model of Kim and Rudd (Phys. Rev. A 50, 3954), a formula with no fitted constant, on the binding and kinetic energies of Hartree–Fock orbitals from PySCF 2.15.1. Those are in def2-TZVP. The level with the largest share (83%) of the orbital that ωB97X-D3(BJ)'s ion lacks is moved to ωB97M-V's vertical ionisation energy, as is any that lies above that, and the others keep Hartree–Fock's energies, which are often too deep. The rates depend strongly on those levels, so they're rougher than the peak. It's the total over all the ions that a collision gives, but leaves out excitation followed by autoionisation. Orbitals of like energies are listed together. Atoms beyond Ne have that basis uncontracted, and SBKJC core potentials, after Huo and Kim (Chem. Phys. Lett. 319, 576). Ionisation from those cores is left out.", "on_G₀W₀'s_levels": "The same sum, on ωB97X-D3(BJ)'s orbitals in that basis, with their binding energies from PySCF's G₀W₀ (density-fitted, by analytic continuation), and with no level moved. Each estimates a band of the photoelectron spectrum, without spin–orbit coupling, though beyond about 20 eV a real band often breaks up into satellites. Levels that DFT puts deeper than 40 eV only keep DFT's energies, and are marked so. A level's make-up is Löwdin's, in the free atoms' orbitals. Each spin has levels of its own, which only roughly stand for the ion's multiplets.", "dipole_and_polarisability": "ωB97M-V without its VV10 term, in PySCF, with all electrons in x2c-TZVPPall and diffuse functions. The polarisability is the electronic part alone, from the dipole in small static fields."}, "checks_against_measurements": ["On 1 measured peak cross section of a transition metal's compound, BEB on Hartree–Fock's levels is off by 0.30 Å² (2.0%), but that is too few to judge. BEB on G₀W₀'s levels is off by 9.7%.", "The rates, and the cross sections away from the peak, aren't checked.", "On 23 measured first photoelectron bands of transition metals' compounds (mostly closed shells), G₀W₀ is off by a mean of 0.25 eV (2.6%) and at most 0.7 eV, which passes the limit of 5% that was set beforehand. Their deeper levels aren't checked.", "On 16 measured polarisabilities (of hydrides, halides, three metallocenes and OsO4), ωB97M-V is off by a mean of 0.31 Å³ (3.6%), which passes the limit of 6% that was set beforehand, as do its trends. It had no case like this one, so this counts as unchecked."], "vertical_ionisation_energy_eV": {"ωB97M-V": 8.57, "PBE0-D3(BJ)": 8.43, "r²SCAN-D4": 8.19, "B2GP-PLYP-D3(BJ)": 8.27, "CCSD(T)": 8.4}, "Hartree–Fock_orbitals_[binding_eV,kinetic_eV,electrons]": [[11.0, 43.7, 2, "moved to the ionisation energy"], [11.9, 36.4, 2], [12.6, 23.8, 2], [12.8, 23.4, 2], [13.2, 23.4, 3], [13.5, 22.8, 3], [14.3, 28.1, 3], [14.3, 31.2, 1], [14.7, 27.4, 3], [15.0, 29.6, 3], [15.5, 37.0, 1], [15.9, 33.4, 1], [16.6, 26.0, 1], [16.7, 30.3, 1], [17.6, 25.2, 2], [23.5, 34.3, 2], [28.5, 35.0, 2], [29.5, 15.9, 6], [51.2, 50.3, 3], [55.4, 50.0, 3], [83.1, 33.2, 1], [86.4, 32.8, 1], [306.1, 435.9, 4]], "BEB_cross_section_Å²": {"10 eV": 0.226, "12 eV": 0.549, "15 eV": 2.09, "20 eV": 6.55, "30 eV": 12.6, "50 eV": 17.6, "70 eV": 18.6, "100 eV": 18.1, "200 eV": 14.3, "500 eV": 8.34, "1000 eV": 5.04}, "its_peak": {"eV": 74, "Å²": 18.6}, "BEB_rate_coefficient_for_Maxwellian_electrons_m³_per_s": {"kT = 2 eV": {"value": 4.1e-16, "with_the_methods'_highest_and_lowest_ionisation_energies": [4.1e-16, 4.8e-16]}, "kT = 3 eV": {"value": 3.3e-15, "with_the_methods'_highest_and_lowest_ionisation_energies": [3.3e-15, 3.6e-15]}, "kT = 5 eV": {"value": 2.3e-14, "with_the_methods'_highest_and_lowest_ionisation_energies": [2.3e-14, 2.4e-14]}, "kT = 10 eV": {"value": 1.3e-13, "with_the_methods'_highest_and_lowest_ionisation_energies": [1.3e-13, 1.3e-13]}}, "on_G₀W₀'s_levels": {"G₀W₀_levels_[binding_eV,kinetic_eV,electrons,make-up]": [[8.7, 50.3, 2, "56% Mo 4d, 38% Cl 3p"], [10.6, 37.0, 1, "52% C 2p"], [10.9, 37.3, 1, "47% C 2p, 21% Mo 4d"], [11.7, 24.2, 2, "99% Cl 3p"], [11.9, 24.0, 2, "93% Cl 3p"], [12.2, 24.0, 3, "91% Cl 3p"], [12.5, 23.8, 3, "87% Cl 3p"], [12.9, 29.5, 1, "58% Cl 3p"], [13.2, 28.1, 2, "40% C 2p, 36% H 1s"], [13.3, 29.5, 3, "60% Cl 3p, 24% Mo 4d"], [13.6, 29.1, 4, "63% Cl 3p"], [13.9, 29.7, 2, "44% C 2p, 27% Cl 3p"], [15.2, 26.8, 2, "64% C 2p, 24% H 1s"], [16.0, 24.7, 2, "62% C 2p, 28% H 1s"], [20.7, 35.1, 2, "38% C 2s, 36% H 1s"], [24.5, 35.9, 2, "60% C 2s, 29% H 1s"], [24.7, 16.0, 6, "90% Cl 3s"], [46.4, 50.1, 3, "98% Mo 4p", "DFT's"], [48.0, 50.0, 3, "98% Mo 4p", "DFT's"], [74.4, 33.2, 2, "97% Mo 4s", "DFT's"], [280.0, 435.5, 4, "99% C 1s", "DFT's"]], "BEB_cross_section_Å²": {"10 eV": 0.171, "12 eV": 0.613, "15 eV": 3.26, "20 eV": 8.52, "30 eV": 15.4, "50 eV": 20.6, "70 eV": 21.5, "100 eV": 20.7, "200 eV": 16.1, "500 eV": 9.31, "1000 eV": 5.6}, "its_peak": {"eV": 70, "Å²": 21.5}, "BEB_rate_coefficient_for_Maxwellian_electrons_m³_per_s": {"kT = 2 eV": 5.2e-16, "kT = 3 eV": 4.4e-15, "kT = 5 eV": 3e-14, "kT = 10 eV": 1.5e-13}, "agreement": "Its first level, at 8.73 eV, is 2% above ωB97M-V's vertical ionisation energy without its spin–orbit shift. Its peak is 15% above that on Hartree–Fock's levels, and its rate at kT = 3 eV is 32% above theirs."}, "in_ωB97M-V": {"dipole_moment_D": 2.11, "mean_polarisability_Å³": 16.8}, "atoms_in_ωB97X-D3(BJ)_Å": "Mo 0.000 0.000 0.000; C 0.844 -0.332 -2.828; C 0.325 -1.169 -1.660; H 0.124 0.437 -3.116; H 1.025 -0.963 -3.704; H 1.786 0.162 -2.577; H -0.629 -1.658 -1.893; H 1.037 -1.949 -1.361; Cl -1.548 1.486 -0.646; Cl -0.751 -1.467 1.514; Cl 2.016 0.852 0.480", "run_times": ["ωB97X-D3(BJ) relaxations of a neutral species, with its vibrations, and its single points in four functionals and with spin–orbit coupling, and its ions at that structure, its Hartree–Fock orbitals and its dipole in small fields, in PySCF (11 atoms): 1,910 s on 8 vCPUs (AMD EPYC).", "ωB97X-D3(BJ) single points of a neutral and its cation, with the neutral's Hartree–Fock orbitals and G0W0 levels, in PySCF (11 atoms): 256 s on 8 vCPUs (AMD EPYC)."]}